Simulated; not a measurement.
{"formula": "Y2Ni3PdGe4", "space_group": "P-4m2", "property": "electric field gradients and quadrupole couplings", "method": {"name": "r²SCAN", "program": "our DFT code", "known_error": "In our tests on 74 crystals, 83 quadrupole couplings of various elements lay typically 10% from the measured ones, and within 25% four times in five, though small ones can be far off."}, "notes": ["The gradients are for atoms at rest. Vzz is the tensor's principal value of largest size. A coupling is the size of eQVzz/h, for the isotope's tabulated quadrupole moment Q (Stone, IAEA, INDC(NDS)-0833, 2021). A site's number counts its element's sites in the structure's order.", "The gradient at Pd is what is left of large parts that cancel. In our repeats of gradients over 0.3 × 10²¹ V/m² that passed our other checks, our DFT code's and VASP's sizes differed by over a quarter at 3 of 36 sites of Pd and 12 of 55 of Pt."], "caution": "Some of these results are doubtful; see the notes after them.", "values": {"sites": {"Y": {"Vzz_1e21_V_per_m2": 1.78, "asymmetry": 0.01}, "Ni1": {"Vzz_1e21_V_per_m2": null}, "Ni2": {"Vzz_1e21_V_per_m2": -1.32, "asymmetry": 0.03, "isotope": "61Ni", "quadrupole_coupling_size_MHz": 5.17, "highest_NQR_line_MHz": 2.58}, "Pd": {"Vzz_1e21_V_per_m2": 0.92, "asymmetry": 0.0, "isotope": "105Pd", "quadrupole_coupling_size_MHz": 14.7, "highest_NQR_line_MHz": 4.42}, "Ge1": {"Vzz_1e21_V_per_m2": -8.07, "asymmetry": 0.0, "Vzz_axis": "along c", "isotope": "73Ge", "quadrupole_coupling_size_MHz": 38.3, "highest_NQR_line_MHz": 6.38}, "Ge2": {"Vzz_1e21_V_per_m2": -8.34, "asymmetry": 0.0, "Vzz_axis": "along c", "isotope": "73Ge", "quadrupole_coupling_size_MHz": 39.5, "highest_NQR_line_MHz": 6.59}, "Ge3": {"Vzz_1e21_V_per_m2": -0.86, "asymmetry": 0.67, "Vzz_axis": "along c (towards a neighbouring Ni)", "isotope": "73Ge", "quadrupole_coupling_size_MHz": 4.09, "highest_NQR_line_MHz": 0.656}}}, "structure": {"cell": {"a": 4.094, "c": 9.725}, "sites": [["Y", "2g", 0, 0.5, 0.2552], ["Ni", "1a", 0, 0, 0], ["Ni", "2g", 0, 0.5, 0.6206], ["Pd", "1b", 0.5, 0.5, 0], ["Ge", "1c", 0.5, 0.5, 0.5], ["Ge", "1d", 0, 0, 0.5], ["Ge", "2g", 0, 0.5, 0.8591]], "relaxed_in": "r²SCAN", "starting_structure": "a calculated one from the Alexandria database"}, "ground_state": {"method": "r²SCAN", "program": "our DFT code", "energy_above_hull_meV_per_atom": 7, "magnetic_order": "none"}, "notes_on_the_results": {"notes": ["In 10²¹ V/m², Vzz comes out as −0.15 (asymmetry 0.00) at Ni1. That isn't given as a value, since it changes much with the k-points.", "At Ge3, a coarser mesh of k-points changes the gradient by 8%.", "By Löwdin's projections, Ge1's p orbital along the axis of Vzz holds 1.16 electrons, and the two across it 0.95 each on average; Ge2's p orbital along the axis of Vzz holds 1.17 electrons, and the two across it 0.94 each on average; Ge3's p orbital along the axis of Vzz holds 1.04 electrons, and the two across it 1.08 each on average. These counts move charge from anions to cations, so they compare only between sites with like neighbours, and to about 0.03 electron. In our tests such counts followed large changes of a gradient, but not always those of about 10%.", "The gradient at Ni2 is less sure than the known error says. In our repeats of gradients over 0.3 × 10²¹ V/m² that passed our other checks, our DFT code's and VASP's sizes differed by over a quarter at 17 of 48 sites of Ni and 12 of 44 of Ir, against 4% of all others.", "At Y, Ni2 and Pd, a coarser mesh of k-points may change the gradient by up to a quarter, or by 0.04 × 10²¹ V/m² where it is small."]}, "run_times": {"this_property": ["Our DFT code, r²SCAN single point with electric field gradients (10 atoms, 2,352 k-points): 39 s on 16 vCPUs (AMD EPYC).", "Our DFT code, r²SCAN single point with electric field gradients (10 atoms, 1,152 k-points): 78 s on 4 vCPUs (AMD EPYC).", "Our DFT code, r²SCAN single point (10 atoms, 576 k-points): 47 s on 4 vCPUs (AMD EPYC).", "Together these used 19 vCPU-minutes."]}}